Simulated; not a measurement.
{"formula": "Zr3Al3C", "space_group": "Fd-3m", "property": "optical response and colour of a metal", "method": {"name": "r²SCAN", "program": "dft", "known_error": "In our tests on 21 metals, its reflectance near 633 nm missed the measured one by 4 percentage points in the median, but by 19 to 28 in copper, TiN and AuAl₂, and in an earlier test by 38 in VN."}, "notes": ["The spectrum is that of independent particles, without local fields or spin–orbit coupling. The free electrons' damping isn't calculated, but taken as 0.1 eV. The transitions between bands are smeared by 0.1 eV, and their lifetimes, which would smooth peaks and dips, are left out.", "A reflectance is a flat surface's at normal incidence, and the colour is that of its mirror reflection in daylight. They and ε are means over polarisations. The film is free-standing and has that mean ε, and the sunlight is AM1.5G. The sphere is far smaller than the wavelength, and a value for a range is a mean over photon energy. The dip is the lowest clear local minimum from 390 to 750 nm, and its place is only rough.", "The lowest plasmon is taken as the first energy at which ε₁ rises through zero with an ε₂ under 2, or under 5 if that zero is sharp. The strongest peak of energy loss can lie far higher. Over 8 eV ε₁ often grazes zero, so the plasmon can be many eV wide, and another zero could have counted. Its energy hasn't been tested against measurement."], "structure": {"origin_choice": 2, "cell": {"a": 12.393}, "sites": [["Zr", "48f", 0.4398, 0.125, 0.125], ["Al", "16c", 0, 0, 0], ["Al", "32e", 0.2095, 0.2095, 0.2095], ["C", "16d", 0.5, 0.5, 0.5]], "relaxed_in": "r²SCAN", "starting_structure": "a calculated one from the Alexandria database"}, "values": {"unscreened_plasma_energy_of_free_electrons_eV": 2.19, "lowest_plasmon_eV": 16.73, "interband_onset_eV": null, "reflectance_percent": {"450 nm": 48, "550 nm": 46, "633 nm": 45, "650 nm": 44}, "permittivity_at_633_nm": {"ε1": 8.4, "ε2": 17}, "dip_in_reflectance": {"wavelength_nm": 670, "reflectance_percent": 44}, "interband_ε2": {"0.5 eV": 77, "0.75 eV": 39, "1 eV": 32, "1.25 eV": 26, "1.5 eV": 18, "2 eV": 17, "3 eV": 20, "5 eV": 11}, "colour_CIELAB": {"L*": 74, "a*": 0, "b*": -2, "C*": 2}, "sunlight_absorbed_by_an_opaque_piece_percent": 46, "daylight_through_a_10_nm_film_percent": 25, "absorption_of_a_small_sphere_in_water_um2_per_um3": {"400 to 700 nm": 11, "700 to 1350 nm": 6.5}, "mean_interband_ε2_from_800_to_2500_nm": 34}, "ground_state": {"method": "r²SCAN", "program": "dft", "energy_above_hull_meV_per_atom": 79, "magnetic_order": "none"}, "notes_on_the_results": {"notes": ["The mean ε₁ first rises through zero at 1.55 eV, but with an ε₂ of 16 that is too damped to count as a plasmon. The lowest zero that is sharp, or has little loss, is the plasmon at 16.73 eV.", "Up to 8 eV, the mean ε₂ of the transitions between bands has a local peak of 22 at 3.2 eV. It is already over 1 at 0.3 eV, the lowest energy that is looked at, so no onset is given. A clear window, in which it stays under 1 just above the plasmon, is looked for only where the plasmon lies under 5 eV.", "The absorption of a small sphere of it in water has no strong, clear peak between 0.5 and 5 eV, but rises to 47 μm² per μm³ by 5 eV. The sphere's plasmon needs ε₁ near −3.5 and a small ε₂."]}, "run_times": {"this_property": ["r²SCAN single point with independent-particle optics (28 atoms, 5×5×5 k-mesh, 200 empty bands): 27 min on 4 vCPUs (AMD EPYC)."]}}